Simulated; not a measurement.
{"about": "The threshold displacement energy is the least kinetic energy that one atom of a crystal has to be given for a defect to be left behind. It decides which ions and electrons damage the crystal in plasma etching, ion implantation and electron microscopy, and it depends strongly on the direction of the kick.", "case": "Si, bonded to 3 N and 1 O, in Si2N2O (sinoite structure), kicked in one direction (about 3° off [0 1 0], 31° from pointing at a bonded neighbour)", "series": ["Displacing Si, bonded to 3 N and 1 O, in Si2N2O (sinoite structure), as the kick's direction (indexed in axes of about 8.9, 5.5 and 4.8 Å) changes", "Displacing an atom A, bonded to 3 X and 1 Z, in crystals A2X2Z of the sinoite structure, with the kick's direction fixed (about 3° off [0 1 0], 31° from pointing at a bonded neighbour), as the crystal changes"], "method": "Born–Oppenheimer molecular dynamics in r²SCAN, in VASP (plane waves to 400 eV, the PAW files Si_GW, N_GW_new, O_GW_new, the Γ point alone, no spin, and Gaussian smearing of 0.1 eV), in a cell of 200 atoms at the lattice constants of r²SCAN. One atom of the relaxed crystal is given the kick, and our own velocity Verlet integrator moves the atoms on VASP's forces. Friction on the half of the atoms that lie farthest from the kick stands in for the rest of the crystal. A trajectory ends once every atom is back on a site of its own element, though not necessarily its first one, or once the damage has stopped changing. What is left is then relaxed, and counts as damage if an atom is still out of place and the cell lies over 0.5 eV above the perfect one. The kick is raised in strides of 20%, or more while no atom gets far, and the first stride that leaves damage is halved. Where an atom first went over 1.8 bonds and came back, at under two thirds of the threshold, the kicks 9.5% on either side are tried too.", "limits": "The nuclei are classical and start at rest, with no thermal or zero-point motion, which would blur the threshold. The electrons stay in their lowest state without spin, so excited states and doping play no part. The cell as a whole is neutral, though a vacancy and an interstitial in it can take opposite charges. Damage counts as lasting if it's still there at the end, however small the barrier to its healing, so much of it may not survive at room temperature. A stronger kick doesn't always leave more damage, and a narrow window of damage can be missed between the kicks that were tried, or below them.", "tests_of_the_method": "The cell's size, the friction and the rules for ending a trajectory were tested without DFT, on 180 thresholds in eight classical models of Si, diamond, SiC, GaN, CdTe, quartz and MgO, against longer runs in cells of about 4,000 atoms with no friction, and with the damage relaxed in both. Of the thresholds for any damage, 60% were the same and 86% within 20%, but 8% differed by over a factor of 1.5, and those for a vacancy and an interstitial did about as well. In the same models a search in steps of 9.5% found a lower window of damage in a tenth of the cases, a median 30% lower. The PAW files' errors at short range are from two free atoms' energy in r²SCAN, in VASP at 400 eV, less that with all electrons, in PySCF. Of 24 relaxed vacancy–interstitial pairs that were drawn at random (in Al2O3, AlN, GaAs, Ge, MgO, Si3N4, SiC, SiGe, SiO2), and run for 0.5 ps at about 250 K, 24 lasted. ", "lab_check": "In oxides this method missed its check against measurements. It sets r²SCAN's least threshold for a vacancy and an interstitial, over 10 to 16 directions, against one study's least threshold for each atom, as measured by irradiation with electrons: Al in Al2O3, 16.4 against 18 eV (−9%, Radiation Effects 74, 181 (1983)); O in Al2O3, 21.6 against 76 eV (−72%, Radiation Effects 74, 181 (1983)); O in MgO, 19.7 against 49 eV (−60%, J. Chem. Phys. 90, 807 (1989)). Other measurements for O in Al2O3 run from 40 to 90 eV. The median error is 60%, against a pass mark of 25%. Of the 3 pairs whose measured values differ by a factor of 1.5 or more, 3 are in the right order, against a mark of 80%, and the error in their log ratios is 81% of those ratios' size, against a mark of 50%. That is 3 of the 6 atoms that were planned, and the rest were left out for their cost and their little use in chips. Our damage may be among any element and has to last only a picosecond or less, whereas a measurement is put down to one element, and sees only defects that last far longer. The cause of the miss isn't known. These lowest pairs were each run for 0.5 ps at about 280 K and at 890 K. That of O in Al2O3 healed in one of its two runs, but the next lowest, at 23.7 eV, lasted, as did the other two.", "crystal_in_r²SCAN": {"name": "Si2N2O (sinoite structure)", "axes_in_which_directions_are_indexed_Å": {"a": [8.882, 0.0, 0.0], "b": [0.0, 5.493, 0.0], "c": [0.0, 0.0, 4.853]}, "volume_per_atom_Å³": 11.84, "masses_Da": {"Si": 28.08, "N": 14.01, "O": 16.0}, "shortest_distance_between_the_supercell's_images_Å": 14.3, "the_struck_atom's_bonds_Å": {"O": [1.63], "N": [1.72, 1.72, 1.73]}, "the_struck_atom's_Bader_charge": 3.12, "mean_Bader_charges": {"Si": 3.12, "N": -2.3, "O": -1.63}}, "direction": {"name": "about 3° off [0 1 0], 31° from pointing at a bonded neighbour", "unit_vector": [0.02, 0.999, 0.048], "atoms_near_its_line": [{"element": "N", "ahead_Å": 1.48, "aside_Å": 0.89}, {"element": "Si", "ahead_Å": 2.77, "aside_Å": 1.26}, {"element": "N", "ahead_Å": 4.24, "aside_Å": 1.28}]}, "threshold_displacement_energy_in_r²SCAN": {"for_any_lasting_damage": {"eV": 49.1, "between_eV": [46.9, 51.4]}, "for_a_vacancy_and_an_interstitial": {"eV": 49.1, "between_eV": [46.9, 51.4]}, "about": "Each is the middle of the two kicks that it lies between. The second needs an empty site: one that is left over when as many sites as possible are each given an atom of their own, within 0.8 of their shortest bond, or 0.65 for an atom of another element that has a nearer site. In this open network, an atom with up to four neighbours also fills its first site while it keeps half of them, and has no bond to its own element. And a left-over site with up to four neighbours counts as empty only if the changes in all the atoms' coordination numbers, taken without sign and with 2 more for each bond between anions, add up to more than its own number of neighbours. Otherwise the network is taken to have only switched bonds. The second is usually sought up to three times the first, or 153 eV. The first also counts switched bonds and swapped atoms, if they cost over 0.5 eV. Either counts damage among any of the crystal's elements, and not only the struck one."}, "kicks_tried_in_r²SCAN": [{"kick_eV": 11.9, "outcome": "no damage: the crystal healed", "farthest_move_of_the_struck_atom_Å": 1.05, "most_kinetic_energy_of_another_atom_eV": 2.9, "fs": 83, "steps": 38, "drift_in_energy_as_percent_of_the_kick": 0.6}, {"kick_eV": 17.2, "outcome": "no damage: the crystal healed", "farthest_move_of_the_struck_atom_Å": 1.64, "most_kinetic_energy_of_another_atom_eV": 4.3, "fs": 138, "steps": 65, "drift_in_energy_as_percent_of_the_kick": 1.6}, {"kick_eV": 20.6, "outcome": "no damage: the crystal healed", "farthest_move_of_the_struck_atom_Å": 1.91, "most_kinetic_energy_of_another_atom_eV": 5.1, "fs": 148, "steps": 72, "drift_in_energy_as_percent_of_the_kick": 1.8}, {"kick_eV": 24.8, "outcome": "no damage: the crystal healed", "farthest_move_of_the_struck_atom_Å": 2.22, "most_kinetic_energy_of_another_atom_eV": 6.2, "fs": 168, "steps": 83, "drift_in_energy_as_percent_of_the_kick": 1.0}, {"kick_eV": 29.7, "outcome": "no damage: the crystal healed", "farthest_move_of_the_struck_atom_Å": 2.73, "most_kinetic_energy_of_another_atom_eV": 7.3, "fs": 196, "steps": 95, "drift_in_energy_as_percent_of_the_kick": 0.7}, {"kick_eV": 35.7, "outcome": "no damage: the crystal healed", "farthest_move_of_the_struck_atom_Å": 3.45, "most_kinetic_energy_of_another_atom_eV": 8.5, "fs": 236, "steps": 102, "drift_in_energy_as_percent_of_the_kick": 0.6}, {"kick_eV": 42.8, "outcome": "no damage: the crystal healed as it was relaxed", "farthest_move_of_the_struck_atom_Å": 5.72, "most_kinetic_energy_of_another_atom_eV": 10.0, "fs": 456, "steps": 169, "drift_in_energy_as_percent_of_the_kick": -0.4}, {"kick_eV": 46.9, "outcome": "no damage: the crystal healed", "farthest_move_of_the_struck_atom_Å": 6.11, "most_kinetic_energy_of_another_atom_eV": 10.7, "fs": 484, "steps": 213, "drift_in_energy_as_percent_of_the_kick": 0.1}, {"kick_eV": 51.4, "outcome": "damage (empty sites: 1 Si; atoms between sites or sharing one: 1 N and 2 Si)", "farthest_move_of_the_struck_atom_Å": 6.52, "most_kinetic_energy_of_another_atom_eV": 11.4, "stored_energy_eV": 14.33, "fs": 650, "steps": 242, "drift_in_energy_as_percent_of_the_kick": -0.4}], "course_of_the_weakest_damaging_kick_in_r²SCAN": {"kick_eV": 51.4, "columns": ["fs", "the struck atom's distance from its site, Å", "its kinetic energy, eV", "the cell's potential energy, eV"], "rows": [[3.6, 0.65, 40.28, 10.11], [4.84, 0.85, 33.1, 14.16], [7.62, 1.22, 25.56, 13.5], [10.89, 1.62, 21.41, 18.31], [16.4, 2.21, 16.78, 23.45], [24.82, 3.03, 13.97, 26.67], [36.39, 4.09, 11.2, 31.1], [55.87, 5.48, 5.52, 35.07], [83.44, 6.41, 1.02, 38.6], [124.99, 6.25, 1.14, 34.04], [186.59, 4.96, 0.31, 28.25], [275.96, 4.91, 0.14, 26.43], [415.72, 5.51, 0.27, 21.57], [622.09, 5.38, 0.0, 18.33]], "highest_potential_energy": {"eV": 39.16, "as_percent_of_the_kick": 76, "fs": 80.9, "the_struck_atom's_distance_from_its_site_Å": 6.37}, "most_kinetic_energy_of_another_atom": {"element": "N", "eV": 11.39, "fs": 8.4}, "closest_approaches_Å": {"N–N": 1.35, "N–O": 2.27, "N–Si": 1.22, "O–O": 2.4, "O–Si": 1.44, "Si–Si": 1.99}, "error_of_the_PAW_files_for_two_free_atoms_that_close_as_percent_of_the_kick": {"N–N": 0.1, "N–Si": 0.0, "O–Si": 0.2}}, "what_it_leaves_in_r²SCAN": {"kick_eV": 51.4, "the_struck_atom_ends": "between sites, 5.2 Å from its start", "empty_sites": [{"element": "Si", "from_the_struck_atom's_site_Å": 0.0}], "atoms_out_of_place": 3, "those_atoms": [{"atom": "the struck Si (number 0)", "moved_Å": 5.23, "nearest_site": "N", "from_that_site_Å": 2.03, "from_the_nearest_empty_site_or_its_periodic_image_Å": 5.23, "neighbours_Å": [["O", 1.82], ["N", 1.96], ["Si", 2.72], ["Si", 2.77]]}, {"atom": "another Si (number 123)", "moved_Å": 1.06, "nearest_site": "Si", "from_that_site_Å": 1.06, "from_the_nearest_empty_site_or_its_periodic_image_Å": 2.24, "neighbours_Å": [["O", 1.65], ["O", 1.67], ["N", 1.71], ["N", 1.73]]}, {"atom": "another N (number 127)", "moved_Å": 1.04, "nearest_site": "N", "from_that_site_Å": 1.04, "from_the_nearest_empty_site_or_its_periodic_image_Å": 2.68, "neighbours_Å": [["N", 1.55], ["Si", 1.73], ["Si", 1.75]]}], "atoms_that_took_a_like_atom's_site": 0, "stored_energy_eV": 14.33, "stored_as_percent_of_the_kick": 28}, "energies_by_method": {"about": "Single points in VASP, without spin, on the r²SCAN structures from the kick of 51.4 eV, each less the perfect cell's energy in the same method. They show how far the methods agree on the energies behind the threshold, and aren't thresholds themselves.", "potential_energy_of_its_highest_frame": {"r²SCAN": {"eV": 39.16}, "PBEsol": {"eV": 36.22, "percent_over_r²SCAN": -7.5}, "RPBE": {"eV": 36.46, "percent_over_r²SCAN": -6.9}, "HSE06": {"eV": 39.54, "percent_over_r²SCAN": 1.0}, "with_other_settings": {"r²SCAN on four k-points": {"eV": 39.16, "percent_over_r²SCAN": 0.0}, "r²SCAN at 900 eV, with the PAW files Si_GW, N_h_GW, O_h_GW": {"eV": 39.09, "percent_over_r²SCAN": -0.2}}, "the_methods_agree_on_its_sign": true}, "energy_stored_in_the_relaxed_damage": {"r²SCAN": {"eV": 14.33}, "PBEsol": {"eV": 13.03, "percent_over_r²SCAN": -9.1}, "RPBE": {"eV": 13.23, "percent_over_r²SCAN": -7.7}, "HSE06": {"eV": 14.2, "percent_over_r²SCAN": -0.9}, "with_other_settings": {"r²SCAN on four k-points": {"eV": 14.33, "percent_over_r²SCAN": 0.0}, "r²SCAN at 900 eV, with the PAW files Si_GW, N_h_GW, O_h_GW": {"eV": 14.3, "percent_over_r²SCAN": -0.2}}, "the_methods_agree_on_its_sign": true}, "spin": "In r²SCAN, a start from parallel moments on the atoms around the damage finds no lower state with spin."}, "projectiles_from_r²SCAN's_threshold_for_any_damage": {"about": "The least energy with which each could hand a free atom of this element 49.1 eV, in one head-on collision. These aren't a real ion's thresholds: it loses energy on its way in and pushes on several atoms at once, but in a compound can hand on more by way of another element's atom.", "ions_eV": {"H": 367.0, "He": 112.0, "B": 61.2, "F": 51.0, "Ar": 50.6, "As": 61.9, "Xe": 84.6}, "electron_keV": 439.0}, "structures": {"about": "Lengths are in Å, positions are Cartesian, and atoms are counted from 0.", "primitive_cell": {"symbols": ["Si", "Si", "Si", "Si", "N", "N", "N", "N", "O", "O"], "cell": [[4.4412, -2.7465, 0.0], [4.4412, 2.7465, 0.0], [0.0, 0.0, 4.8528]], "positions": [[1.5688, -0.8306, 0.0012], [7.3137, 0.8306, 2.4276], [7.3137, -0.8306, 0.0012], [1.5688, 0.8306, 2.4276], [1.9322, -0.6825, 1.6759], [6.9502, 0.6825, 4.1023], [6.9502, -0.6825, 1.6759], [1.9322, 0.6825, 4.1023], [4.4412, 1.5741, 4.5989], [4.4412, -1.5741, 2.1725]]}, "struck_atom_of_the_primitive_cell": 0, "supercell_in_primitive_vectors": [[2, 0, 2], [-2, -1, 1], [2, -2, -2]], "struck_atom_of_the_supercell": {"number": 0, "starts_at": [-7.313, -0.829, 4.854]}, "supercell_after_the_kick_of_51.4_eV": {"symbols": ["Si", "Si", "Si", "Si", "N", "N", "N", "N", "O", "O", "Si", "Si", "Si", "Si", "N", "N", "N", "N", "O", "O", "Si", "Si", "Si", "Si", "N", "N", "N", "N", "O", "O", "Si", "Si", "Si", "Si", "N", "N", "N", "N", "O", "O", "Si", "Si", "Si", "Si", "N", "N", "N", "N", "O", "O", "Si", "Si", "Si", "Si", "N", "N", "N", "N", "O", "O", "Si", "Si", "Si", "Si", "N", "N", "N", "N", "O", "O", "Si", "Si", "Si", "Si", "N", "N", "N", "N", "O", "O", "Si", "Si", "Si", "Si", "N", "N", "N", "N", "O", "O", "Si", "Si", "Si", "Si", "N", "N", "N", "N", "O", "O", "Si", "Si", "Si", "Si", "N", "N", "N", "N", "O", "O", "Si", "Si", "Si", "Si", "N", "N", "N", "N", "O", "O", "Si", "Si", "Si", "Si", "N", "N", "N", "N", "O", "O", "Si", "Si", "Si", "Si", "N", "N", "N", "N", "O", "O", "Si", "Si", "Si", "Si", "N", "N", "N", "N", "O", "O", "Si", "Si", "Si", "Si", "N", "N", "N", "N", "O", "O", "Si", "Si", "Si", "Si", "N", "N", "N", "N", "O", "O", "Si", "Si", "Si", "Si", "N", "N", "N", "N", "O", "O", "Si", "Si", "Si", "Si", "N", "N", "N", "N", "O", "O", "Si", "Si", "Si", "Si", "N", "N", "N", "N", "O", "O"], "cell": [[8.8825, -5.4931, 9.7056], [-13.3237, 2.7465, 4.8528], [0.0, -10.9861, -9.7056]], "positions": [[-8.66, 1.75, 9.2], [-1.57, 0.82, 7.27], [-1.64, -0.85, 4.86], [-7.21, 0.72, 7.14], [-7.12, -0.76, 6.6], [-1.93, 0.69, 8.95], [-1.99, -0.67, 6.53], [-6.98, 0.76, 8.97], [-4.41, 1.61, 9.42], [-4.5, -1.57, 7.02], [-7.32, -6.3, -0.01], [-1.48, -4.63, 2.43], [-1.52, -6.3, 0.0], [-7.29, -4.7, 2.44], [-6.96, -6.24, 1.66], [-1.83, -4.78, 4.1], [-1.86, -6.16, 1.69], [-6.94, -4.86, 4.1], [-4.39, -4.16, 4.68], [-4.43, -7.07, 2.15], [-2.86, -3.58, 0.01], [2.8, -1.95, 2.42], [3.02, -3.49, -0.14], [-2.93, -1.92, 2.4], [-2.47, -3.43, 1.68], [2.4, -2.1, 4.1], [2.69, -3.44, 1.6], [-2.59, -2.07, 4.09], [-0.06, -1.19, 4.63], [0.1, -4.26, 2.15], [-2.89, -3.61, 4.85], [2.85, -1.98, 7.42], [2.82, -3.59, 4.92], [-2.94, -1.91, 7.26], [-2.49, -3.41, 6.52], [2.45, -2.15, 9.11], [2.5, -3.46, 6.6], [-2.55, -2.04, 8.94], [-0.03, -1.17, 9.5], [0.01, -4.3, 7.1], [-2.92, -3.56, 9.67], [2.94, -1.8, 12.18], [2.8, -3.68, 9.96], [-2.91, -1.88, 12.13], [-2.59, -3.39, 11.35], [2.7, -1.84, 13.87], [2.54, -3.43, 11.7], [-2.51, -2.03, 13.8], [0.03, -1.19, 14.27], [-0.12, -4.48, 11.81], [1.52, -0.8, -0.03], [7.24, 0.79, 2.35], [7.35, -0.73, -0.2], [1.58, 0.83, 2.43], [1.96, -0.69, 1.65], [6.81, 0.6, 4.04], [6.83, -0.69, 1.49], [1.95, 0.64, 4.11], [4.41, 1.7, 4.54], [4.45, -1.44, 2.6], [-2.85, -9.06, -4.84], [2.9, -7.43, -2.43], [2.83, -9.05, -4.85], [-2.89, -7.41, -2.41], [-2.48, -8.91, -3.17], [2.53, -7.58, -0.76], [2.5, -8.96, -3.17], [-2.47, -7.54, -0.74], [0.06, -6.6, -0.28], [0.01, -9.86, -2.69], [-2.82, -9.05, 0.0], [2.91, -7.4, 2.43], [2.89, -9.09, 0.01], [-2.85, -7.38, 2.43], [-2.5, -8.9, 1.68], [2.56, -7.52, 4.12], [2.51, -8.9, 1.68], [-2.49, -7.53, 4.1], [0.03, -6.68, 4.59], [-0.01, -9.81, 2.12], [-2.85, -9.06, 4.84], [2.86, -7.41, 7.32], [2.88, -9.04, 4.87], [-2.87, -7.4, 7.26], [-2.51, -8.92, 6.51], [2.47, -7.58, 8.98], [2.51, -8.91, 6.54], [-2.55, -7.57, 8.94], [-0.07, -6.68, 9.42], [-0.01, -9.79, 7.07], [1.54, -6.32, -4.85], [7.36, -4.78, -2.37], [7.34, -6.34, -4.84], [1.57, -4.7, -2.43], [1.95, -6.2, -3.19], [7.2, -4.87, -0.76], [7.01, -6.29, -3.19], [2.09, -4.82, -0.78], [4.56, -3.42, -0.74], [4.46, -7.12, -2.72], [1.65, -6.31, -0.01], [7.22, -4.67, 2.32], [7.38, -6.33, -0.03], [1.66, -4.65, 2.39], [1.99, -6.17, 1.66], [6.93, -4.83, 4.08], [7.0, -6.24, 1.67], [1.98, -4.82, 4.09], [4.42, -3.7, 4.63], [4.47, -7.09, 2.15], [1.59, -6.32, 4.87], [7.28, -4.67, 7.29], [7.29, -6.33, 4.84], [1.56, -4.69, 7.39], [1.93, -6.17, 6.56], [6.86, -4.82, 8.95], [6.94, -6.17, 6.53], [1.9, -4.87, 9.08], [4.38, -3.91, 9.61], [4.43, -7.05, 7.07], [1.49, -6.4, 9.79], [7.32, -4.67, 12.15], [7.26, -6.31, 9.72], [0.98, -5.42, 12.6], [1.75, -6.44, 11.46], [6.95, -4.81, 13.82], [6.94, -6.17, 11.4], [2.21, -4.26, 12.97], [4.47, -3.9, 14.35], [4.43, -7.11, 11.65], [6.04, -3.62, 4.84], [11.75, -1.91, 7.27], [11.72, -3.57, 4.85], [6.02, -1.94, 7.33], [6.36, -3.43, 6.51], [11.43, -2.05, 8.96], [11.35, -3.41, 6.52], [6.39, -2.09, 8.99], [8.91, -1.18, 9.4], [8.84, -4.27, 7.08], [1.5, -11.83, -4.8], [7.33, -10.16, -2.41], [7.38, -11.79, -4.82], [1.57, -10.19, -2.4], [1.93, -11.73, -3.13], [6.96, -10.33, -0.75], [6.96, -11.69, -3.16], [1.94, -10.33, -0.73], [4.45, -9.46, -0.25], [4.42, -12.59, -2.52], [1.54, -11.83, 0.06], [7.33, -10.16, 2.43], [7.35, -11.84, 0.01], [1.55, -10.11, 2.44], [1.94, -11.63, 1.71], [6.96, -10.3, 4.1], [7.03, -11.69, 1.69], [1.86, -10.21, 4.12], [4.43, -9.45, 4.6], [4.5, -12.49, 2.09], [1.58, -11.74, 4.85], [7.28, -10.16, 7.29], [7.28, -11.81, 4.86], [1.57, -10.14, 7.29], [1.9, -11.65, 6.53], [6.95, -10.3, 8.97], [6.88, -11.65, 6.53], [1.98, -10.33, 8.94], [4.46, -9.41, 9.41], [4.39, -12.65, 7.1], [6.02, -9.09, 0.0], [11.75, -7.39, 2.43], [11.79, -9.05, 0.0], [6.05, -7.43, 2.41], [6.36, -8.97, 1.68], [11.34, -7.55, 4.09], [11.42, -8.91, 1.67], [6.34, -7.57, 4.1], [8.85, -6.68, 4.57], [8.89, -9.79, 2.15], [6.0, -9.07, 4.85], [11.61, -7.41, 7.22], [11.69, -9.07, 4.83], [6.0, -7.41, 7.29], [6.37, -8.92, 6.53], [11.26, -7.53, 8.9], [11.26, -8.92, 6.48], [6.38, -7.56, 8.96], [8.84, -6.58, 9.47], [8.87, -9.89, 7.09], [5.96, -14.57, 0.05], [11.75, -12.9, 2.43], [11.78, -14.56, -0.01], [6.04, -12.89, 2.42], [6.39, -14.42, 1.7], [11.32, -13.06, 4.08], [11.42, -14.43, 1.68], [6.36, -13.04, 4.1], [8.85, -12.18, 4.64], [8.9, -15.33, 2.19]]}}, "run_times": ["r²SCAN relaxation of the crystal's own cell in VASP (10 atoms): 422 s on 16 vCPUs (Intel Xeon).", "r²SCAN relaxation in VASP (200 atoms): 617 s on 32 vCPUs (Intel Xeon).", "a leg of a r²SCAN trajectory in VASP, 28 runs (200 atoms): 622 to 3,848 s each on 32 vCPUs (AMD EPYC, Intel Xeon).", "r²SCAN relaxation after a trajectory, in VASP, 2 runs (200 atoms): 1,141 to 4,209 s each on 32 vCPUs (AMD EPYC, Intel Xeon).", "single points in VASP (r²SCAN, PBEsol, RPBE), 3 runs (200 atoms): 286 to 659 s each on 32 vCPUs (AMD EPYC).", "single point in VASP (r²SCAN), 7 runs (200 atoms): 298 to 1,097 s each on 32 vCPUs (AMD EPYC, Intel Xeon).", "single points in VASP (r²SCAN, HSE06), 3 runs (200 atoms): 1,354 to 2,024 s each on 32 vCPUs (AMD EPYC, Intel Xeon).", "r²SCAN single point in VASP, with Bader's charges by critic2 (200 atoms): 233 s on 32 vCPUs (AMD EPYC)."]}